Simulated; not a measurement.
{"formula": "Ba5Bi2O9(O2)", "space_group": "C2", "property": "vacancy", "of": {"defect": "Ba vacancy", "charge": 0}, "method": {"name": "r²SCAN supercell, relaxed in a fixed cell", "program": "dft", "known_error": "In 25 pure metals the vacancy's energy was 0.3 eV from the measured one on average and up to 1.1 eV off, and five vacancies other than O's in compounds with a gap were 0.2 to 1.1 eV too low; no alloy or metallic compound was checked, and of magnetic compounds only two oxides, whose O vacancies were 0.3 and 0.9 eV too high."}, "notes": ["Only the neutral defect was calculated, though in a crystal with a gap a charged one may cost less.", "An element's sites are numbered in the order in which the structure lists them.", "The values leave out spin–orbit coupling.", "The remaining notes are on the crystal's structure and ground state.", "The gap in r²SCAN is typically 20 to 30% too narrow, by our tests."], "caution": "Some of these results are doubtful; see the notes after them.", "structure": {"cell": {"a": 6.207, "b": 10.704, "c": 18.753, "beta": 93.01}, "sites": [["Ba", "2a", 0, 0, 0], ["Ba", "2b", 0, 0.3179, 0.5], ["Ba", "4c", 0.002, 0.6572, 0.617], ["Ba", "4c", 0.0019, 0.6565, 0.1172], ["Ba", "4c", 0.0081, 0.3168, 0.727], ["Ba", "4c", 0.0135, 0.9897, 0.2267], ["Bi", "4c", 0.0183, 0.3265, 0.9196], ["Bi", "4c", 0.0157, 0.9897, 0.4196], ["O", "2a", 0, 0.478, 0], ["O", "2b", 0, 0.8367, 0.5], ["O", "4c", 0.039, 0.1608, 0.3733], ["O", "4c", 0.0454, 0.1582, 0.8701], ["O", "4c", 0.0886, 0.7074, 0.2512], ["O", "4c", 0.1194, 0.6368, 0.7516], ["O", "4c", 0.1925, 0.4107, 0.1524], ["O", "4c", 0.206, 0.9146, 0.652], ["O", "4c", 0.2189, 0.4135, 0.6236], ["O", "4c", 0.2127, 0.9045, 0.1204], ["O", "4c", 0.2255, 0.0591, 0.5104], ["O", "4c", 0.2237, 0.2547, 0.0118]], "relaxed_in": "r²SCAN", "starting_structure": "a guess, made by putting other elements into another crystal's structure, and relaxing or resizing it with learned potentials"}, "values": {"formation_energy_with_its_atom_put_in_its_element_eV": null, "element_as": null, "change_of_net_moment_muB": null}, "ground_state": {"method": "r²SCAN", "program": "dft", "energy_above_hull_meV_per_atom": 5, "magnetic_order": "none"}, "notes_on_the_results": {"notes": ["Those differ slightly, which adds to the error of any difference between the runs, and can by itself fail a check.", "Its energy isn't settled. Of the 78 atoms over 5.0 Å away, it moves 7 by more than the 0.5 Å that is allowed. The largest such move is O's 0.95 Å, so the supercell may be too small for it, or the crystal unstable. In a supercell of 108 atoms that repeats every 10.7 Å, the calculation gave 6.21 eV for the vacancy on Ba6, against bcc Ba (space group Im-3m). That is after 0.80 eV was taken off, by an estimate, for electrons or holes that crowd the bands. The vacancy is set against the supercell relaxed without it, which lies 0.05 eV above the undistorted crystal. A lone vacancy's energy in this crystal may be very different, so nothing here counts as a value. A learned potential (PET-OMat) finds the crystal itself ready to distort, which may be its own error, so DFT started from the undistorted crystal. There was no general search for other minima, and one may be lower. Eight further starting structures for DFT, on two of the sites, had a new bond between two of the vacancy's anions. One of those gave the lowest form, though those anions moved apart again. Such a starting structure might lower another site too."]}, "run_times": {"this_property": ["The learned potential PET-OMat, relaxations of a supercell with a vacancy (107 atoms, 6 defect positions): 1.9 min on 16 vCPUs (Intel Xeon).", "r²SCAN relaxation in a fixed cell, 24 runs (3 k-points): from 53 s (107 atoms, 11 steps) to 12 min (107 atoms, spin-polarised, 27 steps) on 16 vCPUs (Intel Xeon), summing to 96 min.", "r²SCAN single point, 35 runs: from 24 s (36 atoms, 27 k-points) to 2.8 min (107 atoms, 3 k-points, spin-polarised) on 16 vCPUs (Intel Xeon), summing to 45 min.", "r²SCAN single point (36 atoms, 9 k-points): 31 s on 4 vCPUs (Intel Xeon).", "r²SCAN single point, 2 runs (107 atoms, 3 k-points, spin-polarised): 9.3 to 12 min each on 16 vCPUs (Intel Xeon).", "Together these used 44 vCPU-hours.", "Its runs, timed or not, include those on the perfect crystal, but not any shared ones behind its element's energy."]}}